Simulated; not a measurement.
{"formula": "PdTe2Se4", "space_group": "Cmmm", "property": "electric field gradients and quadrupole couplings", "method": {"name": "r²SCAN+rVV10", "program": "dft", "known_error": "In our tests on 74 crystals, 83 quadrupole couplings of various elements lay typically 10% from the measured ones, and within 25% four times in five, though small ones can be far off."}, "notes": ["The gradients are for atoms at rest. Vzz is the tensor's principal value of largest size. A site's number counts its element's sites in the structure's order.", "Spin–orbit coupling is left out, which can move the gradients at and beside Te. In our tests it moved some heavy elements' by next to nothing, and Bi's in Bi₂Se₃ by over half."], "caution": "Some of these results are doubtful; see the notes after them.", "structure": {"cell": {"a": 8.696, "b": 11.181, "c": 3.879}, "sites": [["Pd", "2a", 0, 0, 0], ["Te", "4f", 0.25, 0.25, 0.5], ["Se", "4h", 0.1993, 0, 0.5], ["Se", "4i", 0, 0.2329, 0]], "relaxed_in": "r²SCAN+rVV10", "starting_structure": "a calculated one from the Alexandria database"}, "values": {"sites": {"Pd": {"Vzz_1e21_V_per_m2": null}, "Te": {"Vzz_1e21_V_per_m2": 13.2, "asymmetry": 0.65}, "Se1": {"Vzz_1e21_V_per_m2": 16.1, "asymmetry": 0.14, "Vzz_axis": "along b (towards a neighbouring Te)"}, "Se2": {"Vzz_1e21_V_per_m2": 12.1, "asymmetry": 0.95, "Vzz_axis": "along a"}}}, "ground_state": {"method": "r²SCAN+rVV10", "program": "dft", "energy_above_hull_meV_per_atom": 112, "magnetic_order": "none"}, "notes_on_the_results": {"notes": ["In 10²¹ V/m², Vzz comes out as +1.84 (asymmetry 0.45) at Pd. That isn't given as a value, since it's what is left of large parts that cancel, on which our codes have disagreed.", "At Se1, a coarser mesh of k-points changes the gradient by 6%.", "By Löwdin's projections, Se1's p orbital along the axis of Vzz holds 1.30 electrons, and the two across it 1.52 each on average; Se2's p orbital along the axis of Vzz holds 1.33 electrons, and the two across it 1.47 each on average. These counts move charge from anions to cations, so they compare only between sites with like neighbours, and to about 0.03 electron. In our tests such counts followed large changes of a gradient, but not always those of about 10%.", "At Te, a coarser mesh of k-points may change the gradient by up to a quarter, or by 0.04 × 10²¹ V/m² where it is small.", "Where the asymmetry is near 1, Vzz's sign and axis say little."]}, "run_times": {"this_property": ["r²SCAN+rVV10 single point with electric field gradients, 2 runs (7 atoms): 11 s (1,008 k-points) and 25 s (2,200 k-points) on 16 vCPUs (AMD EPYC).", "r²SCAN+rVV10 single point (7 atoms, 504 k-points): 38 s on 4 vCPUs (Intel Xeon).", "Together these used 12 vCPU-minutes."]}}